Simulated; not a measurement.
{"formula": "Sr3Zn2Si3", "space_group": "Cmcm", "property": "orbital make-up of the electronic states", "method": {"name": "r²SCAN, with Löwdin's projections of the states", "program": "our DFT code", "known_error": "In our tests on 61 crystals, our DFT code and VASP agreed within 0.05 eV on a centre and 1 point on a share nine times in ten, but another choice of orbitals often changes a share by 10 to 60% of itself, and typically moves a centre by 0.1 eV, or by 0.3 for an early metal's d and 0.7 for a metal's p."}, "notes": ["Our DFT code projects the states on free atoms' orbitals, made orthogonal by Löwdin's method, and our own script averages over energy, so counts and shares are approximate.", "A shell's centre is the mean energy of the middle 80% of its filled states, over all its element's atoms, and its marks are the means around their 10% and 90% points. Its count includes its share of the bonds, so a formally empty shell has one too.", "In our tests against measurement (in arXiv:1505.05245 and arXiv:2007.11150), r²SCAN put the d states of Zn and Cd 1.6 to 3.2 eV too high.", "Energies are from the Fermi level, and states are counted down to −17 eV. A shell may have gaps between its marks, so its centre is a mean and needn't be a level. Weight in a distant band can pull a mark far out, and the centre too.", "Densities of states are of both spins, and are converged to about 5%, except beside narrow peaks and in dips. Those at the Fermi level are averaged over about 0.1 eV, so beside a steep edge they take in its tail.", "The rest of the states lies in shells that aren't named, such as most elements' outer s, or in no orbital, as between the atoms. Most metals' empty p shells aren't projected on, so their neighbours' counts and shares take in part of that weight.", "The empty d shell of Sr is projected on for the shares, and not for the counts.", "The d shell of Sr is wide enough to take in part of the neighbours' states, so its weight at the Fermi level can be too high."], "structure": {"cell": {"a": 4.329, "b": 11.585, "c": 15.861}, "sites": [["Sr", "4c", 0, 0.0449, 0.25], ["Sr", "8f", 0, 0.3451, 0.0972], ["Zn", "8f", 0, 0.3681, 0.617], ["Si", "4c", 0, 0.7552, 0.25], ["Si", "8f", 0, 0.0702, 0.0543]], "relaxed_in": "r²SCAN", "starting_structure": "a calculated one from the Alexandria database"}, "values": {"filled_shells": {"Zn 3d": {"electrons_per_atom": 10.0, "centre_eV": -7.88, "lower_mark_eV": -8.2, "upper_mark_eV": -7.6}, "Si 3p": {"electrons_per_atom": 3.9, "centre_eV": -2.43, "lower_mark_eV": -5.6, "upper_mark_eV": -0.9}}, "states_at_the_fermi_level_per_eV_per_atom": 0.5, "mean_states_per_eV_per_atom_in_ranges_from_the_fermi_level": {"−1.5 to 0 eV": 0.37, "−0.3 to 0 eV": 0.21, "0 to 0.3 eV": 0.57, "0 to 1.5 eV": 0.48}, "shares_at_the_fermi_level_percent": {"Sr 4d": 56, "Si 3p": 20, "the rest": 24}, "states_at_the_fermi_level_per_eV_per_atom_of_its_element": {"Sr 4d": 0.75, "Zn 3d": 0.008, "Si 3p": 0.27}}, "ground_state": {"method": "r²SCAN", "program": "our DFT code", "energy_above_hull_meV_per_atom": 81, "magnetic_order": "none"}, "notes_on_the_results": {"notes": ["Within 1.5 eV of the Fermi level the density of states, per eV and atom and averaged over about 0.1 eV, is highest (0.64) at the lower end of that range. Within 1.5 eV of the Fermi level it is lowest (0.12) at −0.30 eV."]}, "run_times": {"this_property": ["Our DFT code, r²SCAN single point with density of states, 2 runs (16 atoms, 243 k-points, 1,280-point k-mesh for the density of states): 48 to 58 s each on 16 vCPUs (AMD EPYC).", "Of these, the runs added for the analysis of the shells (methods run: r²SCAN) used 15 vCPU-minutes.", "Of these, the runs added for the analysis of the Fermi level (methods run: r²SCAN) used 13 vCPU-minutes.", "A calculation may also rest on runs that weren't added for it."]}}